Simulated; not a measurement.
{"formula": "LiWSb2O8", "space_group": "Cmmm", "property": "relaxed structure and formation energy", "method": {"name": "r²SCAN+U (U = 3 eV on W)", "program": "dft", "known_error": "On oxides and halides with a U in our tests, it missed measured formation enthalpies by 0.03 eV per atom and volumes by 1% on average. Its competing phases and elements may have used any of our builds. Put on one zero, their energies agreed within 0.13 meV per atom in nine of ten, but about one magnetic run in fifty ended in another state."}, "notes": ["A learned potential took the relaxation's first steps, and DFT finished it. No distortion of lower symmetry was looked for, except any that an order of spins or orbitals brings, so the crystal may be unstable against one.", "The values with spin–orbit coupling rest on a further run, with no atom moved and the spins started along c. All the others leave it out.", "The hull is built from a list of measured and predicted phases of these elements, in the same method. Most of those were relaxed by a learned potential and then loosely by DFT, which in a few left the potential's cell as it was.", "The energies of the metals with a U, and of O₂, F₂ and Cl₂, each have a shift that is fitted to measured formation enthalpies.", "A label such as O1 counts that element's sites, in the structure's order.", "The formation energy is relative to bcc Li, W's fitted energy, rhombohedral Sb and O₂'s fitted energy.", "Our list of phases has no other structure of this formula, so none was compared.", "Its gap is called direct or indirect in the zone of the magnetic cell, which is twice as large as the crystal's primitive cell and folds its bands.", "The formation energy isn't corrected for spin–orbit coupling.", "The gap in r²SCAN+U may be too narrow, but a U on Mo or W can also open a gap in a crystal that is really a metal.", "The magnetic orders were compared without spin–orbit coupling, which is strong on W, and can change which is lowest.", "r²SCAN+U can choose the wrong magnetic order, or give one to a crystal that really has none.", "A U can give moments to a compound with one d electron that really has none, as it does the metal SrVO₃, and VO₂, whose ions really pair."], "caution": "Some of these results are doubtful; see the notes after them.", "structure": {"cell": {"a": 6.594, "b": 6.697, "c": 6.141}, "sites": [["Li", "2a", 0, 0, 0], ["W", "2d", 0, 0, 0.5], ["Sb", "4l", 0, 0.5, 0.2427], ["O", "4i", 0, 0.3074, 0], ["O", "4j", 0, 0.3045, 0.5], ["O", "8o", 0.2044, 0, 0.2738]], "relaxed_in": "r²SCAN+U (U = 3 eV on W)", "before_relaxation": {"source": "a calculated one from the Alexandria database", "space_group": "Cmmm", "cell": {"a": 6.583, "b": 6.774, "c": 6.315}, "sites": [["Li", "2a", 0, 0, 0], ["W", "2d", 0, 0, 0.5], ["Sb", "4l", 0, 0.5, 0.2393], ["O", "4i", 0, 0.3072, 0], ["O", "4j", 0, 0.3012, 0.5], ["O", "8o", 0.2005, 0, 0.2649]]}}, "values": {"formation_energy_eV_per_atom": -1.851, "energy_above_hull_meV_per_atom": 91, "band_gap_eV": 0.38, "gap_is_direct": false, "least_direct_gap_eV": 0.64, "density_g_per_cm3": 6.89, "volume_Å3_per_atom": 11.3, "magnetic_order": "antiferromagnetic", "kind_of_order_is_decided_in_this_method": true, "net_moment_μB_per_formula_unit": 0.0, "band_gap_with_spin_orbit_eV": 0.4, "dimensions_of_bonding": 3, "is_polar": false, "nearest_neighbours_Å": {"W–O": 1.94, "Sb–O": 1.96, "Li–O": 2.06}, "neighbours": {"Li": "6 O (2 at 2.06 and 4 at 2.16 Å) [LiO₆ octahedron, angles 77 to 103°]", "W": "6 O (4 at 1.94 and 2 at 2.04 Å) [WO₆ octahedron]", "Sb": "6 O (2 at 1.96, 2 at 1.97 and 2 at 2.05 Å) [SbO₆ octahedron, angles 79 to 99°]", "O1": "2 Sb at 1.97 Å and 1 Li at 2.06 Å", "O2": "1 W at 2.04 Å and 2 Sb at 2.05 Å", "O3": "1 W at 1.94 Å, 1 Sb at 1.96 Å and 1 Li at 2.16 Å"}, "shortest_distances_of_other_pairs_Å": {"Sb–Sb": 2.98, "Li–W": 3.07, "Li–Sb": 3.62, "W–Sb": 3.66}, "lowest_mixture_of_other_formulas": [{"formula": "LiWSbO6", "space_group": "Pbcn", "share_of_atoms": 0.75, "formation_energy_eV_per_atom": -2.057, "structure_is_from": "the Materials Project"}, {"formula": "SbO2", "space_group": "C2/c", "share_of_atoms": 0.25, "formation_energy_eV_per_atom": -1.597, "structure_is_from": "the Materials Project"}], "energy_above_that_mixture_meV_per_atom": 91}, "notes_on_the_results": {"notes": ["Through its 6 O, Li shares edges with 2 W, and corners with 8 Sb. Through its 6 O, W shares edges with 2 Li, and corners with 8 Sb. Through its 6 O, Sb shares edges with 2 Sb, and corners with 4 Li and 4 W.", "Occupations of the d shells' natural orbitals, out of 1 for each spin, with U = 3 eV on W: W, majority 0.96, 0.38, 0.34, 0.29, 0.27 and minority 0.37, 0.33, 0.27, 0.25, 0.22.", "The electrons with a U may settle in several states, and this is the lowest that a search found in this cell."]}, "run_times": {"relaxation_and_ground_state": ["The learned potential PET-MAD, first guess at the structure, which DFT may not use (12 atoms): 10 s on 4 vCPUs (Intel Xeon).", "r²SCAN+U single point, 9 runs: from 11 s (12 atoms, 144 k-points, light settings) to 1.9 min (12 atoms, 640 k-points) on 4 vCPUs (Intel Xeon), summing to 4.5 min.", "r²SCAN+U single point, 7 runs (spin-polarised): from 13 s (24 atoms, 72 k-points, light settings) to 39 s (24 atoms, 128 k-points) on 16 vCPUs (Intel Xeon), summing to 2.6 min.", "r²SCAN+U search for the lowest filling of the orbitals, 2 runs (spin-polarised, light settings): 55 s (24 atoms, 16 k-points) and 3.2 min (12 atoms, 3×3×3 k-mesh) on 4 vCPUs (Intel Xeon).", "r²SCAN+U relaxation, 3 runs (12 atoms, 256 k-points): from 12 s (7 steps) to 66 s (spin-polarised, 8 steps) on 16 vCPUs (Intel Xeon), summing to 1.9 min.", "r²SCAN+U single point with band energies, 4 runs (24 atoms, spin-polarised): from 11 s (48 k-points, bands at 10 k-points) to 44 s (128 k-points, bands at 11 k-points) on 16 vCPUs (Intel Xeon), summing to 2.0 min.", "r²SCAN+U+SOC single point with band energies (24 atoms, 48 k-points, bands at 10 k-points): 51 s on 16 vCPUs (Intel Xeon).", "Together these used 2.5 vCPU-hours."]}}